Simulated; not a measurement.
{"formula": "LaAl2", "space_group": "Fd-3m", "property": "relaxed structure and ground state", "method": {"name": "r²SCANh", "program": "dft", "in_general": "The crystal is relaxed with density functional theory in a plane-wave PAW code, using r²SCANh, a hybrid of r²SCAN with a tenth of exact exchange, with spin. DFT starts from a learned potential's guess (PET-MAD or PET-OMat) where that lies near the starting structure, and from the starting structure too where the guess goes far. A few collinear magnetic orders are tried wherever a moment survives, and the relaxation keeps the starting symmetry unless such an order lowers it. All this is at 0 K, for perfectly ordered crystals, without zero-point energy, spin–orbit coupling, a Hubbard U or long-range dispersion forces. Here r²SCAN relaxes each crystal first and searches its magnetic orders. r²SCANh then relaxes it again on a coarser k-mesh, and its energy is corrected to the usual mesh by the change that r²SCAN shows between the two. That leaves an error of about 2 meV per atom in an insulator, and up to 20 in a metal. Where both functionals give a crystal no moments and a gap of over 0.15 eV, and r²SCAN shows that the coarser mesh displaces its structure, that is corrected in the same way."}, "notes": ["r²SCANh began from r²SCAN's result, and ran on a coarser k-mesh. Its energy is corrected to the usual mesh by the change that r²SCAN shows between the two, which in a metal leaves it uncertain by 5 to 20 meV per atom."], "values": {"volume_Å3_per_atom": 22.36, "density_g_per_cm3": 4.78, "formation_energy_eV_per_atom": -0.571, "band_gap_eV": 0.0, "magnetic_order": "none"}, "structure": {"origin_choice": 2, "cell": {"a": 8.126}, "sites": [["La", "8a", 0.125, 0.125, 0.125], ["Al", "16d", 0.5, 0.5, 0.5]], "relaxed_in": "r²SCANh", "starting_structure": "a calculated one from the Materials Project", "before_relaxation": {"space_group": "Fd-3m", "origin_choice": 2, "cell": {"a": 8.129}, "sites": [["La", "8a", 0.125, 0.125, 0.125], ["Al", "16d", 0.5, 0.5, 0.5]]}}, "notes_on_the_results": {"notes": ["Relaxed LaAl₂: space group Fd-3m, 6 atoms in the primitive cell, 22.36 Å³ per atom, 4.78 g/cm³", "Neighbours: La has 12 Al at 3.37 Å and 4 La at 3.52 Å. Al has 6 Al at 2.87 Å and 6 La at 3.37 Å [icosahedron].", "Formation energy: −0.571 eV per atom, from double hcp La (space group P6_3/mmc) and fcc Al (space group Fm-3m).", "Magnetism: no moments. No lower state with moments came from a search in r²SCAN.", "r²SCAN had relaxed the crystal to 22.42 Å³ per atom.", "Band gap (r²SCANh): none, so it is a metal."]}, "run_times": {"this_calculation": ["r²SCAN single point, 12 runs: from 3 s (6 atoms, 6×6×6 k-mesh, light settings) to 14 s (12 atoms, 108 k-points, spin-polarised, light settings) on 4 vCPUs (Intel Xeon), summing to 88 s.", "r²SCAN relaxation (6 atoms, 7×7×7 k-mesh, 4 steps): 5 s on 4 vCPUs (Intel Xeon).", "r²SCANh relaxation (6 atoms, 5×5×5 k-mesh, 4 steps): 56 s on 16 vCPUs (AMD EPYC).", "Together these used 21 vCPU-minutes."]}}